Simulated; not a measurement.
{"film": "amorphous Ga–Zn oxide (Ga:Zn = 1:5)", "defect": "one added H", "method": "Plane-wave PAW DFT in VASP 6.6.1, with the potentials In_d, Ga_d_GW, Zn, O and H, at 450 eV, in a periodic amorphous cell of about 72 metal atoms, made self-consistent at the one k-point (¼, ¼, ¼). Each run begins with a rough one in PBEsol, which in a charged cell gives a BRMIX warning, as it starts from neutral atoms. Every run is a single point at a structure that r²SCAN relaxed in our DFT code, in a cell that a learned potential had quenched. A defect's structure is a minimum from a search about one site. It needn't be the lowest there, nor its charge the stable one. The cell has one defect for about 100 O, and a uniform background cancels any charge. Its O are matched to the perfect film's by the least movement, which also names any vacant site, and a distance from the defect is from the nearest of that site and its H. r²SCAN and LAK are meta-GGAs, and HSE06 is a screened hybrid. A shift is a core electron's binding energy, as XPS sees it, less its element's mean in the perfect cell. An initial-state shift has no hole, and is that of the depth of r²SCAN's 1s level, for the metals too. A shift with the hole comes from the cost in total energy of taking an electron from one atom's O 1s, In 3d, Ga 2p or Zn 2p shell and out of the cell, while the valence electrons relax, without spin, and the atoms and the other core electrons are held. That cost less the 1s level's depth is set against its mean over eight O, or two atoms of that metal, drawn at random from the perfect cell, and the difference is added to the initial-state shift. A defect's cell is aligned with the perfect one on the levels of the half of the atoms that lie furthest from the defect. The atoms described are any hydroxyl's O, the nearest metal to any H on metal and, where electrons are trapped, the nearby metal or pair of metals whose spheres gain most s electrons in r²SCAN. Beside an H, those must also match the metals that hold the electrons in our DFT code. If that leaves no O or no metal, the most changed one is added, which is that within 4 Å whose 1s level the defect moves most, up or down. In, Ga and Zn count as bonded to O within 2.65, 2.35 and 2.5 Å, and to H within 2.45, 2.2 and 2.25, and H to O within 1.3.", "film's_making": "The film is modelled by 7 cubic, periodic and stoichiometric cells of 150 atoms, with no surface and no hydrogen of their own. A learned potential cooled each from a melt, at 30 K/ps from 1,900 to 700 K, at no pressure. Most compositions were cooled more slowly, but those like this one then tend to crystallise. 1 more of this film's cells was dropped for beginning to crystallise. r²SCAN relaxed the cells to zero pressure, though a cube keeps a shear stress of about 1 GPa, and aged them: it put a vacancy (neutral, and +2) or a proton at each O, or a hydride beside each metal atom, relaxed, undid that and relaxed again, and kept any form that was over 0.04 eV lower with no O–O or metal–metal bond. A wider search can still find lower ones. A sputtered or ALD film isn't made so, and its structure may differ.", "known_errors": "An initial-state shift can have the wrong sign beside a defect: in our first 450 or so defects, r²SCAN's hole added 0.4 to 1.0 eV at a hydroxyl, and took 0.3 to 1.0 eV from a metal with trapped electrons, 0.2 ± 0.1 from a hydride's metal and 0.1 ± 0.2 from an O beside a vacancy. Beside a charged defect that was alone, with no free carriers, the shifts would be roughly 0.2 eV higher for each positive charge and lower for each negative one, which can be 100% of them, and that isn't added. The few drawn atoms leave the zero of the shifts with a hole unsure by about 0.04 eV, or 8% of a shift of 0.5 eV. In five defects' cells, a cutoff of 600 eV or four k-points moved r²SCAN's shifts by at most 0.01 eV, or 2% of their mean size. Between gases, such shifts were within about 5% of those of PySCF with all electrons, though each metal had only two or three gases. No larger cell was tried, and no second code has repeated a film.", "lab_check": "Against hydroxyls' measured O 1s shifts in eight crystalline hydroxides and oxyhydroxides, r²SCAN's were 14% (0.16 eV) off on average, mostly too small, which passes our bar of 25%. LAK's and HSE06's were 12% off. In amorphous InGaZnO₄, ZnGa₂O₄ and ZnAl₂O₄, seven separations of O 1s from a metal's line, less the same in that metal's own oxide, were 92% (0.23 eV) off in r²SCAN, which misses that bar, though the sources themselves scatter by 0.1 to 0.3 eV. The shifts of metal–metal bonds in GaSe and InSe had the right sign and were 33% too small, but are too few for a test. No shift at a vacancy or a hydride was checked.", "series": "XPS shifts: added H atoms in amorphous Ga–Zn oxide (Ga:Zn = 1:5)", "cell": {"name": "cell 4, site 143", "atoms_with_no_defect": "Ga12 Zn60 O78", "side_Å": 12.46, "film's_density_g/cm³": 5.27}, "charge": "−1", "hydrogen_is": "a hydroxyl", "atoms_within_4_Å_of_the_defect_or_described_below,_by_their_numbers_in_this_cell,_xyz_in_Å": "H 150: 0.00 0.00 0.00; O 139: -0.04 -0.78 -0.65; O 110: 0.04 1.10 1.01; Zn 68: -1.83 -1.69 -0.15; Zn 33: -0.46 0.01 -2.46; Zn 34: 1.49 -2.09 -0.20; Zn 61: 0.77 0.06 2.52; Zn 15: 1.15 2.62 0.39; Ga 2: -1.29 1.75 2.10; O 105: 2.67 1.69 -0.47; O 99: 3.00 -1.08 -0.77; Zn 62: 2.70 0.36 -2.03; O 143: 1.21 0.73 -3.18; Zn 24: -1.49 -2.40 2.13; O 95: -3.43 -0.71 -0.55; O 108: 0.01 -1.60 3.16; O 129: -1.75 1.42 -2.81; O 145: -1.11 -1.71 -3.01; O 118: -2.92 0.94 1.96; O 113: 2.66 -0.44 2.46; Zn 59: 3.66 0.18 0.55; O 142: 0.29 3.53 -1.18; Zn 55: -3.30 0.77 -1.79; O 123: -0.26 1.43 3.62; Zn 64: -1.63 3.15 -1.69; O 103: 1.68 -3.30 1.41", "about_this_form": ["In r²SCAN this form's highest filled level lies over the conduction edge or within 0.3 eV of it, so in a larger cell the band may take its electrons.", "Its H is bonded as at charge +1, and metals nearby trap the two further electrons. Except in Ga-rich films with no In, such forms nearly always lie over their site's form at +1 in HSE06, even with the Fermi level at the conduction edge.", "The film doesn't go back once this defect is undone, so its changes include a lasting rearrangement."], "atoms": [{"line": "O 1s of atom 139", "is": "a hydroxyl's O", "neighbours_(and_how_many_O_each_metal_has)": "Zn at 2.02 Å (4 O), Zn at 2.06 Å (4 O), Zn at 2.07 Å (2 O); H at 1.017 Å", "from_the_defect_Å": 1.02, "in_the_perfect_film": "Zn at 1.93 Å (4 O), Zn at 2.01 Å (5 O), Zn at 2.04 Å (4 O), Zn at 2.08 Å (4 O)", "moved_from_there_Å": 3.12, "initial-state_shift_in_r²SCAN_eV": 0.39, "of_which_the_change_from_the_perfect_film_eV": 0.85, "shift_with_the_hole_eV": {"r²SCAN": 0.69, "LAK": 0.76, "HSE06": 0.66}}, {"line": "Zn 2p of atom 68", "is": "a metal with a share of the trapped electrons", "neighbours": "O at 1.92 and 2.07 Å; nearest metal Zn at 2.42 Å", "from_the_defect_Å": 2.49, "in_the_perfect_film": "O at 1.91, 1.93, 2.00 and 2.18 Å; nearest metal Zn at 2.78 Å", "moved_from_there_Å": 1.57, "s_electrons_gained_in_r²SCAN": 0.14, "initial-state_shift_in_r²SCAN_eV": 0.82, "of_which_the_change_from_the_perfect_film_eV": 0.66, "shift_with_the_hole_eV": {"r²SCAN": 0.11, "LAK": 0.07, "HSE06": 0.02}}], "other_atoms_within_4_Å": {"columns": "the atom (and its neighbours), its distance from the defect in Å, its initial-state shift in r²SCAN, and the change in that from the perfect film, in eV", "rows": ["O 110 (GaZn2) 1.50 0.02 0.27", "Zn 33 (4 O, was 3 O) 2.50 -0.29 -0.94", "Zn 34 (4 O) 2.58 0.21 0.32", "Zn 61 (4 O) 2.63 0.38 0.06", "Zn 15 (4 O) 2.88 -0.19 0.15", "Ga 2 (4 O) 3.03 0.21 0.18", "O 105 (Zn4) 3.19 -0.25 0.06", "O 99 (Zn4) 3.28 0.01 0.06", "Zn 62 (4 O) 3.39 -0.21 0.00", "O 143 (Zn4) 3.48 0.19 -0.38", "Zn 24 (3 O) 3.54 0.31 -0.35", "O 95 (GaZn2) 3.54 -0.20 -0.17", "O 108 (Zn4) 3.54 -0.22 -0.34", "O 129 (Zn4) 3.60 -0.05 -0.19", "O 145 (Zn3, was Zn4) 3.64 -0.37 -0.66", "O 118 (Ga2Zn) 3.64 0.04 0.03", "O 113 (GaZn3) 3.66 0.36 0.00", "Zn 59 (5 O) 3.70 0.06 0.06", "O 142 (Zn4) 3.74 0.28 0.02", "Zn 55 (4 O) 3.84 -0.29 -0.18", "O 123 (GaZn3) 3.90 0.55 0.17", "Zn 64 (4 O) 3.93 0.25 -0.04", "O 103 (Zn4) 3.97 0.05 -0.09"]}, "initial-state_shifts_in_r²SCAN_of_the_cell's_77_O_other_than_a_hydroxyl's": {"mean_change_from_the_perfect_film_of_the_13_within_4_Å_eV": -0.09, "greatest_eV": {"here": 0.6, "at_the_same_sites_in_the_perfect_film": 0.91}, "number_over_+0.8_eV": {"here": 0, "at_the_same_sites_in_the_perfect_film": 1}}, "rough_addition_to_the_shifts_beside_the_defect_if_it_were_alone,_with_no_background_or_free_carriers,_as_a_point_charge_in_the_film's_calculated_static_permittivity_eV": -0.24, "mean_seconds_for_one_hole_on_16_vCPUs,_with_the_last_two_starting_from_r²SCAN's_orbitals": {"the start in PBEsol": 876, "r²SCAN": 768, "LAK": 848, "HSE06": 3782}, "run_times": ["r²SCAN ground state, with core levels and field gradients, in VASP, 2 runs (150 to 151 atoms): 489 to 501 s each on 16 vCPUs (AMD EPYC).", "single points with a core hole in r²SCAN, then LAK, then HSE06, in VASP, 2 runs (151 atoms): 4,021 to 8,530 s each on 16 vCPUs (AMD EPYC).", "LAK ground state, with core levels and field gradients, in VASP (151 atoms): 398 s on 16 vCPUs (Intel Xeon).", "HSE06 ground state, with core levels and field gradients, in VASP (151 atoms): 2,925 s on 16 vCPUs (AMD EPYC)."]}